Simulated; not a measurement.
{"formula": "SrMgSn(PO4)2", "space_group": "P-1", "property": "band gap", "method": {"name": "HSE06, without phonons or spin–orbit coupling, but for the values that name the coupling", "program": "dft"}, "notes": ["The change that spin–orbit coupling makes to the gap is from HSE06 made self-consistent with it.", "Coordinates of k are in the reciprocal axes of the conventional cell."], "caution": "The crystal's structure or ground state is in some doubt; see the notes after the results.", "structure": {"cell": {"a": 5.393, "b": 8.337, "c": 9.518, "alpha": 110.28, "beta": 106.14, "gamma": 92.78}, "sites": [["Sr", "2i", 0.1065, 0.2588, 0.5049], ["Mg", "2i", 0.3832, 0.6963, 0.8863], ["Sn", "2i", 0.0182, 0.8381, 0.1218], ["P", "2i", 0.1809, 0.5157, 0.2458], ["P", "2i", 0.4484, 0.9821, 0.7361], ["O", "2i", 0.0517, 0.6019, 0.8995], ["O", "2i", 0.1399, 0.7073, 0.2743], ["O", "2i", 0.1621, 0.4877, 0.3921], ["O", "2i", 0.2394, 0.0436, 0.6328], ["O", "2i", 0.312, 0.0631, 0.3198], ["O", "2i", 0.3126, 0.8277, 0.7532], ["O", "2i", 0.4417, 0.4887, 0.2128], ["O", "2i", 0.4144, 0.8671, 0.0988]], "relaxed_in": "r²SCAN", "starting_structure": "a calculated one from the Alexandria database"}, "values": {"band_gap_eV": 4.63, "gap_type": "direct", "valence_top_at": "zone-boundary point k = (0.5, −0.5, 0)", "conduction_bottom_at": "zone-boundary point k = (0.5, −0.5, 0)", "least_direct_gap_eV": 4.63, "band_gap_with_spin_orbit_eV": 4.61, "least_direct_gap_with_spin_orbit_eV": 4.61}, "ground_state": {"method": "r²SCAN", "program": "dft", "energy_above_hull_meV_per_atom": 45, "band_gap_eV": 3.97, "band_gap_with_spin_orbit_eV": 3.95, "magnetic_order": "none"}, "notes_on_the_results": {"notes": ["The valence bands are as high at the zone-boundary point k = (0.5, 0, −0.5), to within 0.01 eV.", "The remaining notes are on the crystal's structure and ground state.", "The crystal's relaxation moved far from the starting structure."], "on_the_method": {"known_error": "In our tests on crystals other than halides to which it gave 4 to 6 eV, HSE06 missed 14 measured band gaps by 0.4 eV on average, nearly always too narrow, and 28 edges of absorption by as much, either way."}}, "run_times": {"this_property": ["HSE06 single point with band energies, 2 runs (26 atoms): 30 s (12 k-points, bands at 2 k-points) and 34 s (16 k-points, bands at 4 k-points) on 16 vCPUs (AMD EPYC).", "HSE06+SOC single point with band energies (26 atoms, 12 k-points, bands at 2 k-points): 1.7 min on 32 vCPUs (AMD EPYC).", "Together these used 70 vCPU-minutes."]}}